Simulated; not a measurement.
{"formula": "KSr3BiO6", "space_group": "R-3c", "property": "spin–orbit splittings at the band edges", "method": {"name": "r²SCAN with spin–orbit coupling", "program": "dft", "known_error": "In our tests on 11 semiconductors with no atom heavier than tellurium, r²SCAN's split-off energies were typically 5% under the measured ones (in Carrier and Wei, arXiv:cond-mat/0403409), while its gaps are usually too narrow, and its spin splittings have had only one test against measurement (Sakano et al., arXiv:1205.3005)."}, "notes": ["The bands, and so the gap, were made self-consistent with spin–orbit coupling, with no atom moved.", "The crystal has an inversion, which with time reversal keeps every level twofold, so no band's spins are split.", "Coordinates of k are in the reciprocal axes of the conventional cell.", "The remaining notes are on the crystal's structure and ground state.", "The gap in r²SCAN is typically 20 to 30% too narrow, by our tests."], "structure": {"cell": {"a": 9.929, "c": 12.386}, "sites": [["K", "6a", 0, 0, 0.25], ["Sr", "18e", 0.3509, 0, 0.25], ["Bi", "6b", 0, 0, 0], ["O", "36f", 0.0331, 0.1932, 0.405]], "relaxed_in": "r²SCAN", "starting_structure": "a guess, made by putting other elements into another crystal's structure, and relaxing or resizing it with learned potentials"}, "values": {"r²SCAN_gap_without_the_coupling_eV": 2.22, "r²SCAN_gap_with_the_coupling_eV": 2.25, "valence_top_at": "zone-boundary point k = (0, 0.5, 1)", "conduction_bottom_at": "Γ", "valence_spin_splitting_meV": 0, "valence_spin_splitting_coefficient_α_eV_Å": 0, "conduction_spin_splitting_meV": 0, "conduction_spin_splitting_coefficient_α_eV_Å": 0}, "ground_state": {"method": "r²SCAN", "program": "dft", "energy_above_hull_meV_per_atom": 1, "magnetic_order": "none"}, "notes_on_the_results": {"notes": ["Without the coupling, neither edge is a threefold level that lies clear of the other bands, so no split-off energy is given."]}, "run_times": {"this_property": ["r²SCAN+SOC single point with band energies (22 atoms, 32 k-points, with a search for the band edges over many further k-points): 14 s on 16 vCPUs (Intel Xeon)."]}}